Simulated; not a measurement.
{"formula": "Sr5V3O12F", "space_group": "P6_3/m", "property": "point defect", "of": {"defect": "La on Sr's site", "site": ["Sr", "4f", "1/3", "2/3", 0.0011]}, "method": {"name": "HSE06 supercell at one k-point, with the atoms held where r²SCAN left them after a search in PBEsol, and corrected for its size", "program": "VASP 6.6.1, with our DFT code for the band gap and the permittivities, and pydefect 0.10.1 for the correction"}, "notes": ["Charges from +1 to −1 were calculated, in a supercell of 84 atoms whose images lie 10.0 Å apart. There, at one mean-value k-point, away from Γ, VASP relaxed twelve defect structures with PBEsol, and then, with r²SCAN, the best at each charge that the defect held. A relaxation stops, often at its first step in the second functional, once it is predicted to gain under 4 meV more in the first or 8 meV in the second, and that gain is counted. One that runs out of steps may have up to 50 meV left. The size correction (after Kumagai and Oba) uses a static permittivity of 8.3 to 10.6 by axis. Of two sites it is on the one that is lowest at a charge of +1, by 0.05 eV in PBEsol. Its other charges were started only there, and on another site its levels may differ.", "Only the nearest neighbours are listed, so longer bonds may be left out.", "In such a compound of V, HSE06's gap may be too wide as well as too narrow, and the levels' depths err with it.", "The remaining notes are on the crystal's structure and ground state.", "In our tests on thirteen oxides of pentavalent V, the gap in r²SCAN was from 13% narrower than the measured one to 30% wider, and more often wider."], "caution": "Some of these results are doubtful; see the notes after them.", "structure": {"cell": {"a": 10.008, "c": 7.43}, "sites": [["Sr", "4f", "1/3", "2/3", 0.0011], ["Sr", "6h", 0.0097, 0.2494, 0.25], ["V", "6h", 0.3991, 0.3678, 0.25], ["O", "6h", 0.1656, 0.6825, 0.25], ["O", "6h", 0.5297, 0.1268, 0.25], ["O", "12i", 0.0918, 0.3411, 0.5675], ["F", "2a", 0, 0, 0.25]], "relaxed_in": "r²SCAN", "starting_structure": "a calculated one from the Materials Project"}, "values": {"host_band_gap_eV": 5.66, "stable_charges": [1, 0], "further_charges_may_be_stable": true, "transition_levels": [{"charges": "+1/0", "above_valence_band_eV": 4.93, "below_conduction_band_eV": 0.73}]}, "ground_state": {"method": "r²SCAN", "program": "our DFT code", "energy_above_hull_meV_per_atom": 0, "magnetic_order": "none"}, "notes_on_the_results": {"notes": ["VASP then ran HSE06 on two of the defect's structures and on the perfect cell, with the atoms held. Those are the states that were stable in r²SCAN or might become so, with any other spin that lay lowest in PBEsol but that neither of the two could hold, and the hybrid hasn't tested any other charge. The valence-band top is the perfect cell's highest level, moved by r²SCAN's step from its k-point to the true top, and the gap of 5.7 eV is HSE06's by our DFT code.", "As the Fermi level rises through the gap, the defect's charge goes from +1 to 0. (+1/0) lies 4.93 eV above the valence-band top and 0.73 eV below the conduction-band bottom. No negative state was found to be stable in the gap.", "Counting from the valence-band top, the study from r²SCAN's energies, in the same gap, has (+1/0) at 4.68 eV.", "At a charge of +1, it has 9 O at 2.46 to 2.88 Å, where Sr had 9 O at 2.56 to 2.97 Å. At a charge of 0, with one unpaired electron and 79% of the atoms' spin on one V, it has 9 O at 2.48 to 2.87 Å, where Sr had 9 O at 2.56 to 2.97 Å.", "At a charge of 0, HSE06 leaves a force of 2.4 eV/Å, net of any in the perfect cell, on an atom, so that state might gain up to some tenths of an eV by relaxing.", "Where La has a partly filled d or f shell, its levels are less sure, since its structures and spins come from semilocal functionals, and a hybrid too can misplace such a shell. At a charge of −1 the extra electrons spread widely from each of the search's usual starting structures that settled in PBEsol, whose conduction band lies too low. A DX centre isn't ruled out."], "on_the_method": {"known_error": "Twenty donors' levels were 0.13 eV from measured ones on average, but the eight deeper than 0.1 eV were 0.3 off and the worst 1.2."}}, "run_times": {"this_property": ["Our DFT code, r²SCAN single point (42 atoms, 3×3×3 k-mesh): 19 s on 4 vCPUs (AMD EPYC).", "Our DFT code, HSE06 single point with band energies (42 atoms, 12 k-points, bands at 6 k-points): 4.7 min on 16 vCPUs (AMD EPYC).", "Our DFT code, r²SCAN single point with band energies (42 atoms, 36 k-points, bands at 4 k-points): 13 s on 16 vCPUs (AMD EPYC).", "Our DFT code, r²SCAN DFPT Γ-point phonons, permittivity and Born charges with their ground state (42 atoms, 3×3×3 k-mesh, further k-points of its own for the field's response): 3.0 min on 16 vCPUs (AMD EPYC).", "pydefect, finite-size charge corrections, 14 runs: 2 to 3 s each on 4 vCPUs (AMD EPYC), summing to 36 s.", "Its runs, timed or not, include those on the perfect crystal, and the semilocal search for the defect's structures."]}}